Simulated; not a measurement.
{"formula": "Si", "crystal": "Si", "space_group": "Fd-3m", "property": "how much a point defect lowers the lattice thermal conductivity", "of": {"defect": "O between the atoms", "charge": 0, "unpaired_electrons": 0, "masses_amu": {"O": 16.0}, "1e20_per_cm3_as_percent_of_the_atoms": 0.2}, "method": {"programs": "VASP 6.6.1, with our own scripts for the relaxations and force constants", "steps": ["The defect's spin and starting structure were taken from a separate search of ours in VASP, among several structures. By that search's energies in r²SCAN, set against HSE06's band edges, this is its stable charge for Fermi levels from 0 to 1.14 eV above the valence-band top, in a gap of 1.14 eV.", "The aim was to relax it in r²SCAN in supercells of 64 and 216 sites, and in HSE06 and PBEsol in 64, and to take its force constants from moving the nearby atoms by ±0.02 Å, for its scattering of phonons. The runs have a cutoff of 420 eV and one k-point, away from Γ, but for r²SCAN's relaxation in the small supercell, which has 4 symmetric ones."], "sites_in_the_supercells": {"small": 64, "large": 216}}, "no_result": "Its force constants in r²SCAN, in the small supercell, leave one distortion unstable, but relaxing along that gained under 1 meV. So either its well is too flat for these force constants to resolve, or the single k-point has softened it, and no harmonic scattering rates can be given.", "structure": {"host": {"cell_in_Å": {"r²SCAN": {"a": 5.44}, "HSE06": {"a": 5.432}, "PBEsol": {"a": 5.436}}, "sites_in_r²SCAN": [["Si", "8a", 0.125, 0.125, 0.125]], "origin_choice": 2, "starting_structure": "a measured one from the Crystallography Open Database"}}, "run_times": ["r²SCAN relaxation in VASP, 2 runs (65 atoms): 392 to 709 s each on 32 vCPUs (AMD EPYC).", "r²SCAN relaxation in VASP, 2 runs (65 atoms): 59 to 75 s each on 16 vCPUs (AMD EPYC).", "r²SCAN force constants in VASP, 2 runs (65 atoms): 971 to 2,234 s each on 16 vCPUs (AMD EPYC, Intel Xeon).", "the change in the force constants, and the supercell's stability, 2 runs: 2 s each on 4 vCPUs (AMD EPYC)."]}